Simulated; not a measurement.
{"formula": "BaInNpBr6", "space_group": "P-31c", "property": "electric field gradients and quadrupole couplings", "method": {"name": "r²SCAN+U (U = 1 eV on Np)", "program": "dft", "known_error": "In our tests on 74 crystals, none a known magnet or with a U, 83 quadrupole couplings lay typically 10% from the measured ones, but small ones can be far off, and in four salts with nearly degenerate d orbitals Fe's Mössbauer splittings were mostly 1.6 to 3 times too large."}, "notes": ["The gradients are for atoms at rest. Vzz is the tensor's principal value of largest size. A coupling is the size of eQVzz/h, for the isotope's tabulated quadrupole moment Q (Stone, IAEA, INDC(NDS)-0833, 2021).", "Spin–orbit coupling is left out, which can move the gradients at and beside In and Np. In our tests it moved some heavy elements' by next to nothing, and Bi's in Bi₂Se₃ by over half.", "The gradients are those of the magnetic state, whose order, uneven filling of the orbitals or slight distortion can give a site a gradient or an asymmetry that the structure's symmetry forbids. Where it makes a site's atoms differ, the largest is given. An NQR line leaves out the hyperfine field of that order, which would split it.", "The remaining notes are on the crystal's structure and ground state.", "The ground state's moments on neptunium are the spins alone, without the orbital moments that spin–orbit coupling brings. The real moments on neptunium, and their order, may be quite different, or they may vanish.", "r²SCAN+U can choose the wrong magnetic order, or give one to a crystal that really has none."], "caution": "Some of these results are doubtful; see the notes after them.", "values": {"sites": {"Ba": {"Vzz_1e21_V_per_m2": 5.31, "asymmetry": 0.0, "isotope": "137Ba", "quadrupole_coupling_size_MHz": 30.3, "highest_NQR_line_MHz": 15.2}, "In": {"Vzz_1e21_V_per_m2": 1.2, "asymmetry": 0.0, "isotope": "115In", "quadrupole_coupling_size_MHz": 22.3, "highest_NQR_line_MHz": 3.72}, "Np": {"Vzz_1e21_V_per_m2": null}, "Br": {"Vzz_1e21_V_per_m2": -8.03, "asymmetry": 0.92, "Vzz_axis": "at 84° to its shortest bond (to Np)", "isotope": "79Br", "quadrupole_coupling_size_MHz": 59.9, "highest_NQR_line_MHz": 33.9}}}, "structure": {"cell": {"a": 8.086, "c": 13.142}, "sites": [["Ba", "2c", "1/3", "2/3", 0.25], ["In", "2b", 0, 0, 0], ["Np", "2d", "2/3", "1/3", 0.25], ["Br", "12i", 0.0292, 0.3695, 0.6274]], "relaxed_in": "r²SCAN+U (U = 1 eV on Np)", "starting_structure": "a calculated one from the Alexandria database"}, "ground_state": {"method": "r²SCAN+U", "program": "dft", "energy_above_hull_meV_per_atom": 71, "magnetic_order": "ferromagnetic", "kind_of_order_is_decided_in_this_method": false}, "notes_on_the_results": {"notes": ["In 10²¹ V/m², Vzz comes out as +10.1 (asymmetry 0.00) at Np. That isn't given as a value, since the f shell may be partly filled, and this calculation can't be relied on for which of its orbitals are filled.", "By Löwdin's projections, Br's p orbital along the axis of Vzz holds 1.87 electrons, and the two across it 1.77 each on average. These counts move charge from anions to cations, so they compare only between sites with like neighbours, and to about 0.03 electron. In our tests an imbalance of under 0.2 electron followed the gradient poorly.", "Where the asymmetry is near 1, Vzz's sign and axis say little.", "The remaining notes are on the crystal's structure and ground state.", "The magnetic order is undecided, since the lowest states are too close to rank with confidence. The spins lie 8.1 Å or more apart and hardly couple, so they would be paramagnetic at all but the lowest temperatures.", "The gap depends on the order: in r²SCAN+U and on the same k-points, another state, with opposed spins and no net moment, has a gap that is 0.08 eV wider.", "The electrons with a U may settle in several states, and this is the lowest that a search found in this cell."]}, "run_times": {"this_property": ["r²SCAN+U single point with electric field gradients (18 atoms, 75 k-points, spin-polarised): 58 s on 16 vCPUs (Intel Xeon).", "r²SCAN+U single point (18 atoms, 75 k-points, spin-polarised): 44 s on 16 vCPUs (Intel Xeon).", "Together these used 27 vCPU-minutes."]}}